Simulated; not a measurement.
{"subject": "Segregation of C as an interstitial to the coincidence interface of Si-terminated NiSi2(111) with Ta-terminated WC-type TaN(0001)", "series": ["Guests as interstitials at the coincidence interface of Si-terminated NiSi2(111) with Ta-terminated WC-type TaN(0001), in which the guest changes", "C as an interstitial at the interfaces of NiSi2 (fluorite), in which the other material or the faces that meet changes"], "method": "Plane-wave PAW r²SCAN, at a cutoff of 510 eV, with no spin–orbit coupling, zero-point energy or entropy. The periodic cell has 189 sites and one guest for every 0.88 nm² of the interface, 10.1 Å from its images. Its size is fixed, and its second interface, whose atoms are held, is 16.1 Å away across the NiSi2. The learned potential PET-MAD proposed forms at the interface from 66 starts. r²SCAN relaxed 7 of those forms, mostly the likeliest to be lowest. The perfect crystal, in a cell of 96 sites, was searched likewise. Throughout, the perfect crystal included, the guest is an added atom. It may prefer another sort of site, which isn't compared here. A guest beside a vacancy wasn't tried, and a large one may lie lower there. Nor was it tried on the sites of the TaN or inside that, where it may lie lower. Relaxations ran to 0.015 eV/Å, looser than the program's default, on 4 k-points with a Gaussian smearing of 0.25 eV. Each energy is a single point on 24 k-points, at a smearing of 0.15 eV, with a search for lower electronic states, extrapolated to no smearing. In those the program solves a few k-points and interpolates to the rest, which isn't its default, and the search's trials take a coarser mesh. The other cells' meshes are about as dense. The other methods are such single points on r²SCAN's lowest structures, scaled to their own volume of NiSi2: PBEsol (480 eV, lengths × 1.0007) and RPBE (480 eV, lengths × 1.0174). Neighbours are an element's atoms up to 1.25 times as far as its nearest. A segregation energy is a form's energy less that of the guest's lowest form in the perfect crystal, so a negative one means that the interface binds it. Whether the guest would dissolve or precipitate isn't tested.", "known_errors": "In our tests on 6 cases at interfaces, twice the area moved the lowest segregation energy by 0.04 eV on average (8% of the mean size, and at most 0.11 eV), and the change in the work of separation by 0.07 eV on average (8% of the mean size, and at most 0.18 eV). Harder searches on other potentials found a form over 0.05 eV lower, in the bulk or at the interface, in none of 20 random cases, and on the faces in 4 of 20. None of those tests had a compound wire or SiO2. An added guest in a conducting compound has many forms. ", "lab_check": "Too few measurements could be compared to pass or fail our segregation energies at interfaces. Against the only one, a loosely measured enthalpy at Al's interface with Al₂O₃, r²SCAN bound the guest too weakly, by 57% of the measured size.", "clean_interface": {"method": "r²SCAN", "surface_cells_of_wire_and_partner": [7, 12], "angle_between_their_shortest_lattice_vectors_deg": 10.9, "wire_strain_percent": 0, "partner_principal_strains_percent": [-1.0, -1.0], "wire_thickness_A": 16.1, "partner_thickness_A": 10.9, "wire_atoms_in_a_full_layer": 21, "wire_atoms_added_at_the_interface": 0, "wires_outer_layers": [{"atoms": 21, "spacing_from_the_partners_first_layer_A": 2.84}], "pairs_across_the_interface": {"Ni-N": {"shortest_A": 4.12}, "Ni-Ta": {"shortest_A": 3.01, "within_3.53_A": {"pairs_per_nm2": 13.7, "mean_A": 3.1}}, "Si-N": {"shortest_A": 3.57}, "Si-Ta": {"shortest_A": 2.47, "within_3.37_A": {"pairs_per_nm2": 30.7, "mean_A": 2.84}}}, "a_layer_of_the_wire": "It has 3 planes, over which its values are means. The outermost plane is 2.12 Å from the partner's first layer.", "work_of_separation_J_m2": 3.55, "work_of_adhesion_against_a_perfect_face_J_m2": 3.55, "work_of_parting_one_layer_within_the_wire_J_m2": 2.13, "found_by": "learned potentials' searches over translations and the number of the wire's formula units, with the lowest forms relaxed in r²SCAN. The orientation and termination were chosen, and the interface was kept sharp."}, "in_the_perfect_crystal": [{"form": "interstitial", "r²SCAN": {"nearest_site_of_the_clean_cell_A": 1.33, "guest_to_neighbours_A": {"Si": [1.78, 1.85, 1.86], "Ni": [1.91]}, "guest_Voronoi_volume_A3": 10.0, "largest_move_of_the_host_A": 0.53, "guest_Bader_charge_e": -2.5}}], "at_the_interface": [{"form": "interstitial, 0.2 Å from the plane", "such_places_per_nm2": 3.41, "r²SCAN": {"nearest_site_of_the_clean_cell_A": 1.26, "guest_to_neighbours_A": {"Si": [1.79], "Ni": [1.98], "Ta": [2.05, 2.17, 2.21]}, "guest_Voronoi_volume_A3": 10.3, "largest_move_of_the_host_A": 0.64, "guest_Bader_charge_e": -2.0, "segregation_energy_eV": -2.72}}, {"form": "interstitial, 0.2 Å from the plane", "such_places_per_nm2": 3.41, "r²SCAN": {"nearest_site_of_the_clean_cell_A": 1.76, "guest_to_neighbours_A": {"Si": [1.95], "Ni": [1.98], "Ta": [2.12, 2.15, 2.15]}, "guest_Voronoi_volume_A3": 10.0, "largest_move_of_the_host_A": 0.35, "guest_Bader_charge_e": -1.82, "segregation_energy_eV": -2.58}}, {"form": "interstitial, 0.3 Å from the plane", "such_places_per_nm2": 1.14, "r²SCAN": {"nearest_site_of_the_clean_cell_A": 1.34, "guest_to_neighbours_A": {"Ni": [1.94], "Si": [2.05, 2.08], "Ta": [2.11, 2.2, 2.23]}, "guest_Voronoi_volume_A3": 9.7, "largest_move_of_the_host_A": 0.62, "guest_Bader_charge_e": -2.01, "segregation_energy_eV": -2.19}}, {"form": "interstitial, 0.2 Å from the plane", "such_places_per_nm2": 3.41, "r²SCAN": {"nearest_site_of_the_clean_cell_A": 1.21, "guest_to_neighbours_A": {"Si": [1.84], "Ta": [2.02, 2.07, 2.48], "Ni": [2.03]}, "guest_Voronoi_volume_A3": 11.3, "largest_move_of_the_host_A": 0.78, "guest_Bader_charge_e": -1.98, "segregation_energy_eV": -2.1}}, {"form": "interstitial, 2.5 Å from the plane", "such_places_per_nm2": 3.41, "r²SCAN": {"nearest_site_of_the_clean_cell_A": 1.2, "guest_to_neighbours_A": {"Si": [1.84, 1.86, 1.9], "Ni": [1.93]}, "guest_Voronoi_volume_A3": 11.2, "largest_move_of_the_host_A": 0.74, "guest_Bader_charge_e": -2.36, "segregation_energy_eV": -2.06}}, {"form": "interstitial, 0.3 Å from the plane", "such_places_per_nm2": 3.41, "r²SCAN": {"nearest_site_of_the_clean_cell_A": 1.09, "guest_to_neighbours_A": {"Si": [1.88], "Ni": [2.04], "Ta": [2.11, 2.15, 2.31]}, "guest_Voronoi_volume_A3": 10.5, "largest_move_of_the_host_A": 1.1, "guest_Bader_charge_e": -1.84, "segregation_energy_eV": -1.94}}], "lowest_form": {"segregation_energy_eV": {"r²SCAN": -2.72, "PBEsol": -2.64, "RPBE": -2.54}, "agreement": "The methods agree on the sign. In r²SCAN, PBEsol and RPBE the interface binds the guest. They span 0.18 eV, or 7% of the largest."}, "cohesion": {"method": "The cell is parted between its two materials by 13 Å of vacuum, with a dipole correction, and relaxed. The change in the work of separation is the guest's energy on the faces less that in its lowest form at the interface (Rice and Wang's measure), so a positive one strengthens it and a negative one embrittles it. This is ideal brittle parting, with no plasticity, and it matters only as far as the guest gathers there. r²SCAN relaxed 4 of the potential's forms on the faces. The two materials stay joined at the cell's second interface.", "lab_check": "This sort missed its lab check, of the sign of a guest's effect on adhesion. With the guest in the lowest form that counted on either face, r²SCAN (in some cases r²SCAN+rVV10) had the right sign in 12 of 13 cases where it lowers a measured adhesion, and in 6 of 11 where it raises one (3 of 11 before we found values on oxides' faces unsound, and stopped counting them). With the guest kept on the wire's face those were 9 of 13 and 9 of 11. Most of the measurements are loose, and a bare face can be far more reactive than a real one.", "doubts": ["Some of these results are doubtful; see the notes after them."], "with_the_guest_on_the_face_of_the_wire": {"form": "added, 0.8 Å beyond the outermost plane of the face of NiSi2", "r²SCAN": {"guest_to_neighbours_A": {"Si": [1.96, 1.96, 1.96], "Ni": [2.01]}, "largest_move_of_the_host_A": 0.51, "guest_Bader_charge_e": -2.09, "change_in_work_function_eV": 0.21, "segregation_energy_eV": -1.31}, "change_in_work_of_separation_eV_per_guest": {"r²SCAN": 1.41, "PBEsol": 1.46, "RPBE": 1.4}, "at_this_coverage": {"r²SCAN": {"J_m2": 0.26, "percent_of_the_clean_work": 7.2}}, "agreement": "The methods agree on the sign. In r²SCAN, PBEsol and RPBE it raises the work of this parting, which isn't the easiest. They span 0.06 eV, or 4% of the largest."}, "with_the_guest_on_the_face_of_the_other_material": {"form": "added, 1.2 Å beyond the outermost plane of the face of TaN", "r²SCAN": {"guest_to_neighbours_A": {"Ta": [2.06, 2.06, 2.06], "N": [2.73]}, "largest_move_of_the_host_A": 0.06, "guest_Bader_charge_e": -1.45, "change_in_work_function_eV": 0.08, "segregation_energy_eV": -3.83}, "change_in_work_of_separation_eV_per_guest": {"r²SCAN": -1.11, "PBEsol": -0.82, "RPBE": -1.0}, "at_this_coverage": {"r²SCAN": {"J_m2": -0.2, "percent_of_the_clean_work": -5.7}}, "agreement": "The methods agree on the sign. In r²SCAN, PBEsol and RPBE it lowers the work of separation of the interface. They span 0.29 eV, or 26% of the largest."}, "notes_on_the_results": {"doubts": ["In r²SCAN, on the faces, the cell without the guest is magnetic, which may be an artefact.", "The clean NiSi2 parts more easily within itself, so this isn't where the joint would break, and its own atoms may also gain by staying on the other face."]}}, "structure": {"about": "The lowest form at the interface, relaxed in r²SCAN, in Å, from the guest outwards. The interface is normal to z.", "cell": [[9.52, 3.298, 0.0], [-7.616, 6.596, 0.0], [0.0, 0.0, 26.968]], "atoms": "C 0.00 0.00 0.00; Si -1.42 -0.78 -0.77; Ni 0.90 0.39 -1.73; Ta 1.53 0.51 1.27; Ta -1.32 1.09 1.32; Ta -0.31 -1.71 1.35; N -0.04 -0.04 2.78; Si 1.09 2.44 -0.90; Si -1.09 1.51 -2.36; Si 2.84 -0.66 -0.91; Si 0.81 -1.77 -2.50; Ni -3.07 0.47 -1.47; Ni -1.13 -2.85 -1.57; Ta 0.55 3.29 1.39; Ta -3.18 -1.09 1.34; Ta 2.56 -2.30 1.20; Si 1.04 -3.61 -0.88; N 2.84 -0.60 2.70; N 1.84 2.15 2.80; Ni -1.05 3.60 -1.40; Si 2.78 1.57 -2.45; N -1.00 2.71 2.83; N -1.92 -2.20 2.81; N -2.89 0.51 2.81; N 0.95 -2.80 2.79; Si 0.83 0.43 -3.99; Si -3.12 2.73 -0.80; Si -3.00 -1.78 -2.45; Ni 2.80 -2.75 -1.86; Ta 1.56 0.50 4.21; Ta -1.31 1.06 4.24; Ta -0.34 -1.69 4.23; Ta 3.41 2.74 1.35; Ta 4.45 0.01 1.18; Ta -2.21 3.84 1.34; Ta -2.21 -3.83 1.38; Ta -4.16 1.56 1.33; Si -2.98 0.46 -3.86; Si -4.82 -0.88 -0.79; Si -1.08 -2.94 -3.89; Ni 4.62 0.39 -1.85; Si 0.90 4.87 -0.78; Ni -1.08 1.52 -4.72; Ni 0.81 -1.78 -4.80; Ta 2.52 -2.23 4.19; Ta 0.60 3.26 4.24; Si -0.95 3.73 -3.79; Ta -3.21 -1.13 4.23; Si -4.87 1.59 -2.39; Si 4.74 -1.82 -2.49; Si -1.06 -0.66 -5.52; N -0.03 -0.03 5.67; Si 2.75 -2.83 -4.08; Ni 2.72 1.58 -4.75; N 4.72 1.63 2.75; N -3.82 3.25 2.75; N 0.91 4.92 2.84; Ni -2.96 -1.71 -4.75; Ta 4.41 -0.03 4.19; Ta 3.45 2.70 4.23; Ta -2.26 3.82 4.22; Ta -4.15 1.61 4.23; Si 2.76 -0.65 -5.48; Si 0.82 2.65 -5.51; Si 4.65 0.43 -4.08; Si 6.24 -0.75 -0.86; N 1.87 2.15 5.67; N 2.83 -0.59 5.66; N -1.00 2.71 5.67; N 0.93 -2.78 5.66; N -1.94 -2.22 5.67; N -2.89 0.51 5.69; N 5.68 -1.10 2.77; N -5.73 1.05 2.83; Si -2.93 2.65 -5.52; Ni -6.63 0.48 -1.45; Ni 0.86 4.82 -4.79; Si 0.85 -3.98 -5.52; Ni -4.84 1.55 -4.74; Ni 4.73 -1.78 -4.79; Si -1.05 1.55 -7.05; Ta 1.55 0.50 7.13; Ta -0.34 -1.68 7.12; Ta -1.31 1.06 7.15; Si 0.86 -1.76 -7.08; Si -4.89 -0.63 -5.50; Ta -7.00 2.11 1.39; N 0.92 4.91 5.65; N 4.73 1.60 5.67; N -3.85 3.26 5.67; Si 2.74 1.59 -7.05; Ta 0.59 3.25 7.08; Si -6.81 0.51 -3.81; Si -2.94 -1.71 -7.06; Ta 2.51 -2.24 7.13; Ta -3.20 -1.13 7.15; Ni -1.01 -0.65 -7.86; N 5.66 -1.13 5.66; N -5.73 1.05 5.67; Ni 2.78 -0.63 -7.77; Ni 0.83 2.65 -7.87; Ta 3.46 2.69 7.12; Ta 4.40 -0.04 7.12; Ta -2.27 3.81 7.11; Ta -4.16 1.60 7.15; Ta 7.26 -0.58 4.23; Ta -7.01 2.16 4.24; N -0.04 -0.02 8.58; Si 0.87 4.85 -7.08; Si 6.61 -0.64 -5.52; Si 0.89 0.46 -8.62; Si 4.72 -1.73 -7.08; Si -4.83 1.56 -7.06; Ni -2.92 2.68 -7.86; Ni 0.89 -3.96 -7.87; N 1.85 2.14 8.52; N -1.02 2.72 8.53; N 0.93 -2.80 8.52; N -1.91 -2.22 8.53; Si -2.94 0.46 -8.53; N 2.82 -0.59 8.60; N -2.89 0.51 8.63; Si -1.00 -2.84 -8.66; Ni -4.88 -0.64 -7.84; Si 2.78 -2.81 -8.61; Si -1.03 3.80 -8.66; N 0.91 4.90 8.43; Si 4.67 0.46 -8.61; N 4.74 1.60 8.58; N -3.86 3.24 8.58; Ta -0.30 -1.66 9.99; Ta 7.26 -0.58 7.08; Ta -7.01 2.16 7.08; Ta 1.56 0.56 10.08; Si -0.99 -0.64 -10.18; Ta -1.31 1.14 10.12; Ni 6.61 -0.59 -7.87; N 5.67 -1.12 8.52; N -5.75 1.02 8.53; Ta 0.57 3.32 9.90; Si 2.80 -0.62 -10.12; Si 0.87 2.68 -10.20; Ta 2.44 -2.26 10.08; Ta -3.13 -1.18 10.12; Ta 3.46 2.64 9.99; Si -2.91 2.71 -10.17; Si 0.90 -3.93 -10.20; Ni 0.93 0.46 -10.94; Si -6.78 0.45 -8.66; Ta 4.45 -0.08 10.08; Ta -4.24 1.56 10.12; Ni -2.92 0.48 -10.78; Si -4.86 -0.63 -10.16; Ni -0.97 -2.84 -11.01; Ni 2.80 -2.77 -10.94; Ta 5.30 -2.76 9.99; Ni -1.00 3.83 -11.01; Si -1.02 1.57 -11.61; Ni 4.67 0.47 -10.94; Si 0.90 -1.71 -11.80; Si -2.92 -1.69 -11.61; Si 6.62 -0.60 -10.20; Si -1.17 -0.55 12.16; Si 2.80 1.59 -11.80; Ta 7.33 -0.60 9.90; Ta -7.06 2.10 9.90; Si 0.86 2.51 12.19; Si 2.82 -0.59 12.15; Si -4.80 1.58 -11.61; Si -2.84 2.53 12.16; Si 4.70 -1.70 -11.80; Si 1.11 -3.84 12.19; Ni -6.77 0.47 -11.01; Si 0.90 4.89 -11.94; Ni 0.91 -1.65 12.82; Si -4.68 -0.46 12.16; Ni 2.85 1.59 12.82; Ni -1.00 1.54 13.14; Si 0.93 0.48 -13.27; Si -2.89 0.51 -13.10; Ni 0.91 4.90 12.53; Ni -2.95 -1.65 13.14; Si -0.98 -2.81 -13.39; Ni 4.69 -1.71 12.82; Si 6.48 -0.45 12.19; Si 2.83 -2.77 -13.27; Si -0.98 3.82 -13.39; Ni -4.73 1.63 13.14; Si 4.69 0.51 -13.27; Si -6.72 0.50 -13.39"}, "run_times": ["relaxations with the learned potential PET-MAD, which propose the guest's sites, 3 runs (96 to 189 atoms): 238 to 598 s each on 16 vCPUs (AMD EPYC).", "r²SCAN relaxation, 17 runs (96 to 190 atoms): 94 to 1,520 s each on 8 vCPUs (AMD EPYC, Intel Xeon).", "r²SCAN single point, with a search for lower electronic states, in the DFT code, 2 runs (96 to 97 atoms): 442 to 443 s each on 8 vCPUs (AMD EPYC).", "PBEsol stresses of the perfect crystal, for its lattice, in the DFT code (3 atoms): 6 s on 16 vCPUs (AMD EPYC).", "PBEsol single point, with a search for lower electronic states, in the DFT code, 2 runs (96 to 97 atoms): 231 to 305 s each on 8 vCPUs (AMD EPYC).", "RPBE stresses of the perfect crystal, for its lattice, in the DFT code (3 atoms): 6 s on 16 vCPUs (AMD EPYC).", "RPBE single point, with a search for lower electronic states, in the DFT code, 2 runs (96 to 97 atoms): 277 to 340 s each on 8 vCPUs (AMD EPYC).", "r²SCAN single point, with a search for lower electronic states, in the DFT code (189 atoms): 1,653 s on 16 vCPUs (AMD EPYC).", "r²SCAN single point, with a search for lower electronic states, in the DFT code, 10 runs (189 to 190 atoms): 66 to 326 s each on one H200.", "PBEsol single point, with a search for lower electronic states, in the DFT code, 4 runs (189 to 190 atoms): 31 to 49 s each on one H200.", "PBEsol single point, with a search for lower electronic states, in the DFT code (189 atoms): 946 s on 16 vCPUs (AMD EPYC).", "RPBE single point, with a search for lower electronic states, in the DFT code, 4 runs (189 to 190 atoms): 35 to 52 s each on one H200.", "RPBE single point, with a search for lower electronic states, in the DFT code (189 atoms): 901 s on 16 vCPUs (AMD EPYC).", "r²SCAN relaxation (189 atoms): 541 s on 16 vCPUs (AMD EPYC).", "r²SCAN relaxation, 7 runs (189 to 190 atoms): 15 to 34 s each on one H200."]}